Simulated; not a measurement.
{"formula": "GeAsSe", "space_group": "C2/m", "property": "point defect", "of": {"defect": "Br on Se's site"}, "method": {"name": "DD-RSH-CAM supercell at one k-point, with the atoms held where r²SCAN+rVV10 left them after a search in PBEsol, and corrected for its size", "program": "VASP 6.6.1, with our DFT code for the band gap and the permittivities, our DFT code for the step to the valence-band top, and pydefect 0.10.1 for the correction", "known_error": "Seventeen donors' levels were 0.19 eV from measured ones on average, but the six deeper than 0.1 eV were 0.4 off and the worst 1.7. Any check of this hybrid's levels against measurement, here or in the notes, used r²SCAN's step from the supercell's highest filled level to the valence-band top. None was repeated with the hybrid's own step, which is used here. That step is calculated in our DFT code, and is taken to be the same in VASP."}, "notes": ["Charges from +1 to −1 were calculated, in a supercell of 48 atoms whose images lie 10.2 Å apart. There, at one mean-value k-point, away from Γ, VASP relaxed nine defect structures with PBEsol, and then, with r²SCAN+rVV10, the best at each charge that the defect held. A relaxation stops, often at its first step in the second functional, once it is predicted to gain under 4 meV more in the first or 8 meV in the second, and that gain is counted. One that runs out of steps may have up to 50 meV left. The size correction (after Kumagai and Oba) uses a static permittivity of 8.3 to 14.9 by axis.", "Only the nearest neighbours are listed, so longer bonds may be left out."], "caution": "Some of these results are doubtful; see the notes after them.", "structure": {"cell": {"a": 11.511, "b": 3.84, "c": 6.773, "beta": 93.78}, "sites": [["Ge", "4i", 0.0514, 0, 0.2916], ["As", "4i", 0.4003, 0, 0.9192], ["Se", "4i", 0.1454, 0, 0.6151]], "relaxed_in": "r²SCAN+rVV10", "starting_structure": "a calculated one from the Alexandria database"}, "values": {"host_band_gap_eV": 1.15, "stable_charges": [1, 0, -1], "transition_levels": [{"charges": "+1/0", "above_valence_band_eV": 0.82, "below_conduction_band_eV": 0.33}, {"charges": "0/-1", "above_valence_band_eV": 0.87, "below_conduction_band_eV": 0.28}]}, "ground_state": {"method": "r²SCAN+rVV10", "program": "our DFT code", "energy_above_hull_meV_per_atom": 59, "magnetic_order": "none"}, "notes_on_the_results": {"notes": ["VASP then ran DD-RSH-CAM on three of the defect's structures and on the perfect cell, with the atoms held. Those are the states that were stable in r²SCAN or might become so, and the hybrid hasn't tested any other charge. The valence-band top is the perfect cell's highest level, moved by DD-RSH-CAM's own step from its k-point to the true top, and the gap of 1.2 eV is DD-RSH-CAM's by our DFT code. The step from the perfect cell's highest filled level to the valence-band top is 0.10 eV, by two DD-RSH-CAM runs in our DFT code on r²SCAN+rVV10's structures: the perfect supercell at its one k-point, and the crystal's own cell on a k-mesh. Having only one k-point shifts that level, usually downwards through the exact exchange, and counting the step from it cancels that error. DD-RSH-CAM's share of exact exchange falls from 100% at short range to 10% at long range, which is the inverse of the crystal's electronic permittivity, and is half way between at 0.4 Å.", "As the Fermi level rises through the gap, the defect's charge goes from +1 to 0, then −1. (+1/0) lies 0.82 eV above the valence-band top and 0.33 eV below the conduction-band bottom. (0/−1) lies 0.87 eV above the valence-band top and 0.28 eV below the conduction-band bottom.", "Counting from the valence-band top, the study from r²SCAN+rVV10's energies, in HSE06's gap of 1.1 eV, has (+1/−1) at 0.68 eV. That puts (+1/−1) 0.41 eV below HSE06's conduction-band bottom.", "At a charge of +1, it has 2 Ge at 2.51 to 2.54 Å, where Se had 2 Ge at 2.38 Å. At a charge of 0, with one unpaired electron and 62% of the atoms' spin on five Ge, two As and one Se, it has 2 Ge at 2.55 Å, where Se had 2 Ge at 2.38 Å. At a charge of −1, it has 1 Ge at 2.37 Å, where Se had 2 Ge at 2.38 Å (of which 1 Ge is now 3.86 Å away), and one Ge atom has moved 1.6 Å away from the defect's site.", "The charge 0 is stable by only 0.03 eV, which is within this method's error, so it may not be stable at all.", "The remaining notes are on the crystal's structure and ground state.", "The crystal lies 59 meV per atom above another structure of this formula, a measured one (COD 1524563) in space group Pnna.", "At its size, the gap in r²SCAN+rVV10 is typically 20 to 40% too narrow, by our tests, and can be under half the real one."]}, "run_times": {"this_property": ["Our DFT code, r²SCAN DFPT permittivity and Born charges with their ground state (6 atoms, 288 k-points, further k-points of its own for the field's response): 52 s on 16 vCPUs (AMD EPYC).", "Our DFT code, RPA@r²SCAN dielectric matrix at one q-point with its ground state (6 atoms, 4 k-points, 1,341 empty bands, 150 eV screening cutoff): 24 s on 16 vCPUs (AMD EPYC).", "Our DFT code, DD-RSH-CAM single point (6 atoms, 108 k-points): 51 s on 16 vCPUs (AMD EPYC).", "Our DFT code, DD-RSH-CAM's screened stand-in single point with band energies (6 atoms, 108 k-points, bands at 6 k-points): 1.9 min on 16 vCPUs (AMD EPYC).", "Our DFT code, r²SCAN single point, 2 runs (6 atoms): 5 s (60 k-points) and 12 s (288 k-points) on 4 vCPUs (AMD EPYC).", "Our DFT code, r²SCAN single point with band energies (6 atoms, 162 k-points, bands at 235 k-points): 8 s on 16 vCPUs (AMD EPYC).", "Our DFT code, r²SCAN single point with band energies, 3 runs (6 atoms): from 8 s (162 k-points, bands at 15 k-points) to 12 s (162 k-points, bands at 50 k-points) on 4 vCPUs (AMD EPYC), summing to 30 s.", "Our DFT code, HSE06 single point with band energies (6 atoms, 108 k-points, bands at 6 k-points): 99 s on 16 vCPUs (AMD EPYC).", "Our DFT code, r²SCAN DFPT Γ-point phonons, permittivity and Born charges with their ground state (6 atoms, 288 k-points, further k-points of its own for the field's response): 87 s on 16 vCPUs (AMD EPYC).", "pydefect, finite-size charge corrections, 10 runs: 2 to 3 s each on 4 vCPUs (AMD EPYC), summing to 27 s.", "Our DFT code, DD-RSH-CAM single point of the perfect supercell for the step to the valence-band top (48 atoms, 1 k-point): 31 s on 16 vCPUs (Intel Xeon).", "Our DFT code, DD-RSH-CAM single point with band edges for the step to the valence-band top (6 atoms, 140 k-points): 22 s on 16 vCPUs (Intel Xeon).", "Its runs, timed or not, include those on the perfect crystal, and the semilocal search for the defect's structures."]}}